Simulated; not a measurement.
{"material": "amorphous SiO₂/largely crystalline HfO₂ with an oxide layer of 75% Tb and 25% Ti", "family": "dipole layers between amorphous silica and largely crystalline hafnia", "design": {"dopant": "Ti", "codopant": "Tb", "share": 75}, "added_cations_1e14_per_cm2": {"Tb": 5.44, "Ti": 1.81}, "method": "Learned potentials made this structure. NEP89 quenched the two films, and PET-MAD relaxed them, and then, with every mass set to 25 u, melted the middle of the stack at 5000 K, held it at 3200 K for 4.5 ps, cooled it to 1400 K in 9 ps and then to 100 K, and relaxed it. r²SCAN in our DFT code at 500 eV (PAW, Γ point, dipole correction) then relaxed it for up to 12 steps, towards 0.12 eV/Å. Atoms tagged 0 stayed where the potentials put them, and those tagged 2 moved as one body. The undoped stacks' and crystalline oxides' values were calculated beforehand in our DFT code, with the same PAW files. A threshold shift is the vacuum step of a blank, which is the same stack with a layer of HfO₂, less this stack's. The learned potential is poor for open 4f shells, so it melted Y in place of Tb, and only the DFT relaxation tells the two apart. There Tb is trivalent, with its 4f electrons held in the core, so their levels are left out of the gap.", "check_against_measurements": "This method missed its check: for six elements, differences between mean shifts were 0.32 V off, where 0.25 was allowed and predicting no change gives 0.44. That supports a large change's direction, and not its size. The other quantities are unchecked. No measured shift was compared for Tb. Measured with Ti alone, in other stacks: about +0.25 V for 1 nm of its oxide (Maeng et al., Applied Physics Letters 96, 082905, 2010).", "limits": "There is no silicon channel, gate metal or fixed charge, and the layer was put at the interface by hand. The potentials have no explicit long-range electrostatics. PET-MAD's energies favour large dipoles more than r²SCAN's do, so it probably exaggerates differences between layers. The slab's free faces can set its gap. The melt's height is fixed by an assumed volume for each oxide, which the added thickness mostly repeats.", "note": "This is one small glass. Its step scatters from glass to glass by 0.6 to 1.2 V, depending on the layer, so only the mean of many is a prediction. A state's shares are as our DFT code divides it among the atoms, and another division would give other shares.", "caution": "Some of these results are doubtful; see the notes after them.", "zero_of_the_shifts": "The blank only adds HfO₂ to HfO₂, which should shift nothing, yet its vacuum step lies 0.26 ± 0.05 V from that of the stack with no layer, for an unknown cause. So the zero of these shifts is unsure by about that much, and those from the blank were mostly more negative than the measured ones. This layer's mean shift is negative from the blank and positive from the stack with no layer, so the calculation doesn't show which way it moves a threshold.", "threshold_shift_of_all_cells_V": {"mean": -0.257, "standard_error": 0.068, "cells": 128, "mean_from_the_stack_with_no_layer": 0.008}, "r2SCAN": {"vacuum_step_hafnia_less_silica_eV": -1.311, "slab_gap_eV": 3.295, "highest_filled_state_shares": {"O": 0.93, "Si": 0.07, "Hf": 0.0, "Tb": 0.0, "Ti": 0.0}, "lowest_empty_state_shares": {"O": 0.23, "Si": 0.01, "Hf": 0.02, "Tb": 0.02, "Ti": 0.72}, "threshold_shift_V": -0.311, "largest_force_left_eV_per_angstrom": 0.092, "dopants": {"Tb": {"effective_coordination_number": 6.08, "oxygen_bond_angstrom": 2.315, "share_of_its_oxygens_on_Si": 0.57, "share_of_its_oxygens_on_Hf": 0.61}, "Ti": {"effective_coordination_number": 4.15, "oxygen_bond_angstrom": 1.87, "share_of_its_oxygens_on_Si": 0.55, "share_of_its_oxygens_on_Hf": 0.55}}, "Si_O_Si_bridges": 38, "oxygens_on_one_Si": 20, "O_O_bonds": 0}, "structure_from_the_learned_potentials": {"cell_angstrom": [10.5, 10.5, 29.0], "elements": "O Si O Si O O O Si Si Si Si O O O O O O O Si O O O O O O O O Si Si O O O Si Si Si Si O O O O O Si O Si Si O O Si O O O Si Si Si O O Si O O O O O O O O O O Si Si O O Si O O O O Hf O Hf O Hf O O O O O O O Hf O O O O Hf O Hf Hf Hf Hf Hf O O O O O O O O Hf Hf O O O O O O O O Hf Hf O O Hf O Hf O O Hf O Hf O Hf O O Hf O Hf O Hf Hf O Hf O O O Tb O Tb O Tb O O O Ti Ti O O Tb O O Tb O Tb O O", "tags": "111000110111011110001100110111010010110011110001111000000001000001000001122112111111121221121221221122221211112111222112122222222112112122121122111111111111111111111", "positions_angstrom": [[8.146, 3.892, 11.734], [6.78, 0.941, 15.659], [6.416, 2.926, 9.576], [8.991, 2.382, 6.294], [5.299, 9.043, 7.193], [9.316, 6.219, 5.208], [0.372, 0.562, 14.254], [6.544, 6.198, 15.058], [4.609, 7.704, 7.776], [1.63, 4.587, 11.256], [7.139, 2.76, 11.096], [2.893, 1.615, 10.751], [9.418, 9.768, 7.555], [7.895, 6.028, 16.025], [6.962, 5.679, 9.652], [1.393, 6.224, 11.013], [4.352, 5.164, 9.391], [3.86, 3.095, 8.081], [1.38, 1.75, 6.653], [6.755, 5.609, 5.2], [2.476, 4.31, 12.627], [4.936, 7.602, 9.372], [10.026, 8.776, 5.207], [5.055, 3.831, 5.941], [5.28, 4.199, 18.106], [8.06, 1.503, 10.416], [8.08, 2.36, 7.648], [5.444, 6.169, 10.052], [9.476, 4.619, 12.294], [9.488, 6.256, 11.961], [10.437, 7.407, 7.406], [5.976, 2.642, 12.179], [5.292, 5.45, 5.874], [2.692, 6.386, 6.225], [2.91, 1.27, 9.275], [8.342, 5.941, 8.834], [5.256, 6.023, 11.628], [9.748, 5.634, 9.536], [0.071, 2.704, 6.566], [8.96, 0.892, 5.589], [2.092, 4.087, 9.776], [1.92, 0.463, 14.784], [0.195, 3.9, 11.502], [10.38, 6.69, 10.631], [9.948, 10.167, 6.057], [8.339, 5.241, 7.393], [8.464, 3.611, 5.375], [7.326, 1.705, 8.935], [6.61, 7.768, 14.66], [2.643, 1.896, 14.46], [5.318, 0.707, 14.967], [4.161, 2.634, 6.559], [5.199, 0.071, 7.708], [8.218, 5.172, 5.774], [0.951, 0.298, 6.055], [2.693, 2.35, 5.887], [10.4, 7.28, 5.775], [2.547, 5.174, 7.318], [3.906, 0.121, 8.686], [10.339, 8.188, 9.902], [8.208, 7.57, 8.674], [5.4, 6.366, 7.241], [3.919, 6.022, 5.191], [6.625, 0.3, 8.416], [1.715, 1.569, 8.216], [2.669, 9.545, 14.517], [4.995, 1.237, 6.582], [9.597, 8.398, 8.405], [3.162, 4.442, 8.646], [3.12, 7.67, 7.119], [1.366, 6.71, 5.373], [3.586, 5.797, 15.859], [6.602, 4.883, 14.155], [1.78, 9.744, 23.805], [1.78, 6.246, 23.809], [0.098, 6.308, 20.17], [4.039, 4.605, 19.654], [1.778, 2.744, 23.806], [4.003, 7.921, 19.634], [8.108, 6.101, 19.762], [3.882, 1.185, 19.711], [2.778, 6.146, 19.922], [0.102, 2.706, 20.123], [5.338, 6.31, 19.994], [3.59, 7.166, 14.909], [4.185, 4.496, 21.796], [5.033, 9.787, 20.072], [9.434, 4.502, 21.795], [2.93, 7.995, 23.381], [2.188, 8.438, 19.127], [10.438, 9.77, 19.953], [9.438, 7.994, 21.796], [6.869, 9.942, 16.357], [2.927, 0.994, 23.378], [6.705, 0.997, 21.992], [1.379, 6.512, 18.443], [0.344, 9.744, 22.276], [5.595, 6.246, 22.28], [0.926, 9.72, 18.029], [9.042, 7.921, 19.708], [9.431, 1.001, 21.793], [1.46, 4.496, 21.991], [9.471, 9.748, 23.744], [9.469, 2.748, 23.746], [3.829, 4.367, 14.987], [9.472, 6.246, 23.751], [7.617, 0.961, 18.301], [10.241, 1.241, 18.028], [1.528, 3.799, 14.768], [9.346, 4.471, 19.652], [6.709, 4.497, 21.99], [5.003, 1.176, 18.051], [0.433, 4.6, 18.288], [9.771, 9.851, 16.625], [4.181, 0.996, 21.796], [7.032, 6.246, 23.809], [4.222, 9.747, 23.753], [10.437, 7.822, 14.654], [6.656, 2.721, 18.546], [8.176, 0.996, 23.377], [2.835, 3.016, 19.462], [4.222, 6.243, 23.749], [8.181, 7.995, 23.38], [1.464, 7.995, 21.99], [2.927, 4.494, 23.38], [7.028, 2.748, 23.807], [6.712, 7.994, 21.992], [5.591, 2.747, 22.279], [7.03, 9.744, 23.806], [9.106, 0.974, 19.733], [8.063, 4.141, 17.888], [5.592, 9.745, 22.28], [8.064, 2.795, 20.025], [7.885, 9.676, 20.014], [0.342, 2.746, 22.276], [1.717, 8.157, 16.755], [8.179, 4.496, 23.379], [1.456, 0.995, 21.989], [1.207, 2.646, 18.227], [0.344, 6.247, 22.28], [5.31, 2.74, 20.191], [6.516, 9.742, 18.475], [4.186, 8.001, 21.798], [4.218, 2.745, 23.748], [1.604, 0.517, 16.413], [4.229, 2.419, 16.1], [7.617, 8.069, 18.062], [4.84, 8.915, 15.496], [10.225, 7.765, 18.091], [4.807, 4.315, 12.785], [2.315, 3.258, 16.679], [8.277, 1.29, 15.07], [10.432, 2.876, 15.915], [1.637, 7.748, 15.038], [10.027, 0.973, 15.829], [2.184, 0.672, 18.884], [9.845, 4.362, 13.881], [6.664, 6.029, 18.096], [5.329, 6.074, 16.166], [6.543, 2.467, 16.327], [8.675, 8.17, 15.915], [3.177, 5.847, 17.471], [8.385, 3.828, 15.525], [1.734, 5.704, 15.37], [4.92, 8.457, 17.841]]}, "structure_after_r2SCAN": {"cell_angstrom": [10.5, 10.5, 29.0], "elements": "O Si O Si O O O Si Si Si Si O O O O O O O Si O O O O O O O O Si Si O O O Si Si Si Si O O O O O Si O Si Si O O Si O O O Si Si Si O O Si O O O O O O O O O O Si Si O O Si O O O O Hf O Hf O Hf O O O O O O O Hf O O O O Hf O Hf Hf Hf Hf Hf O O O O O O O O Hf Hf O O O O O O O O Hf Hf O O Hf O Hf O O Hf O Hf O Hf O O Hf O Hf O Hf Hf O Hf O O O Tb O Tb O Tb O O O Ti Ti O O Tb O O Tb O Tb O O", "tags": "111000110111011110001100110111010010110011110001111000000001000001000001122112111111121221121221221122221211112111222112122222222112112122121122111111111111111111111", "positions_angstrom": [[8.093, 3.916, 11.644], [6.675, 1.034, 15.279], [6.398, 2.879, 9.577], [8.991, 2.382, 6.294], [5.299, 9.043, 7.193], [9.316, 6.219, 5.208], [0.323, 0.757, 13.874], [6.467, 6.305, 14.691], [4.609, 7.704, 7.776], [1.547, 4.621, 11.15], [7.148, 2.703, 11.08], [3.04, 1.783, 10.694], [9.418, 9.768, 7.555], [7.79, 6.139, 15.694], [6.956, 5.675, 9.642], [1.358, 6.264, 10.966], [4.352, 5.128, 9.423], [3.86, 3.095, 8.081], [1.38, 1.75, 6.653], [6.755, 5.609, 5.2], [2.374, 4.342, 12.508], [4.917, 7.59, 9.369], [10.026, 8.776, 5.207], [5.055, 3.831, 5.941], [5.112, 4.271, 17.678], [8.099, 1.491, 10.383], [8.08, 2.36, 7.648], [5.444, 6.17, 10.049], [9.416, 4.664, 12.159], [9.407, 6.3, 11.854], [10.437, 7.407, 7.406], [6.031, 2.529, 12.191], [5.292, 5.45, 5.874], [2.692, 6.386, 6.225], [2.967, 1.345, 9.241], [8.342, 5.941, 8.834], [5.235, 6.029, 11.615], [9.777, 5.668, 9.477], [0.071, 2.704, 6.566], [8.96, 0.892, 5.589], [2.023, 4.111, 9.695], [1.856, 0.604, 14.429], [0.112, 3.934, 11.354], [10.357, 6.742, 10.584], [9.948, 10.167, 6.057], [8.339, 5.241, 7.393], [8.464, 3.611, 5.375], [7.337, 1.691, 8.924], [6.557, 7.86, 14.247], [2.598, 2.033, 14.15], [5.2, 0.796, 14.625], [4.161, 2.634, 6.559], [5.199, 0.071, 7.708], [8.218, 5.172, 5.774], [0.951, 0.298, 6.055], [2.693, 2.35, 5.887], [10.4, 7.28, 5.775], [2.547, 5.174, 7.318], [3.906, 0.121, 8.686], [10.326, 8.242, 9.893], [8.208, 7.57, 8.674], [5.4, 6.366, 7.241], [3.919, 6.022, 5.191], [6.625, 0.3, 8.416], [1.715, 1.569, 8.216], [2.566, 9.668, 14.165], [4.995, 1.237, 6.582], [9.597, 8.398, 8.405], [3.162, 4.442, 8.646], [3.12, 7.67, 7.119], [1.366, 6.71, 5.373], [3.487, 5.931, 15.525], [6.527, 4.918, 13.896], [1.583, 9.869, 23.41], [1.584, 6.371, 23.414], [-0.08, 6.444, 19.77], [3.846, 4.726, 19.223], [1.581, 2.869, 23.41], [3.828, 8.022, 19.235], [7.938, 6.226, 19.4], [3.703, 1.304, 19.333], [2.579, 6.246, 19.552], [-0.071, 2.824, 19.722], [5.152, 6.413, 19.603], [3.466, 7.261, 14.512], [3.988, 4.621, 21.4], [4.853, 9.894, 19.696], [9.237, 4.627, 21.399], [2.733, 8.12, 22.986], [2.011, 8.535, 18.764], [10.266, 9.865, 19.562], [9.241, 8.119, 21.401], [6.786, 10.042, 15.991], [2.73, 1.12, 22.983], [6.508, 1.122, 21.597], [1.219, 6.614, 18.04], [0.147, 9.869, 21.88], [5.398, 6.371, 21.885], [0.801, 9.831, 17.648], [8.889, 8.04, 19.304], [9.234, 1.126, 21.398], [1.263, 4.621, 21.596], [9.274, 9.873, 23.348], [9.272, 2.874, 23.35], [3.772, 4.478, 14.734], [9.276, 6.371, 23.356], [7.458, 1.075, 17.944], [10.079, 1.296, 17.653], [1.42, 3.909, 14.517], [9.175, 4.605, 19.271], [6.512, 4.622, 21.594], [4.859, 1.254, 17.704], [0.262, 4.724, 17.908], [9.718, 9.956, 16.194], [3.984, 1.121, 21.4], [6.835, 6.371, 23.413], [4.025, 9.872, 23.358], [10.36, 7.914, 14.271], [6.501, 2.828, 18.204], [7.979, 1.122, 22.982], [2.666, 3.124, 19.06], [4.025, 6.368, 23.354], [7.984, 8.12, 22.984], [1.268, 8.12, 21.594], [2.73, 4.619, 22.984], [6.831, 2.873, 23.411], [6.515, 8.12, 21.596], [5.394, 2.872, 21.884], [6.834, 9.87, 23.411], [8.942, 1.078, 19.348], [7.894, 4.264, 17.55], [5.396, 9.87, 21.885], [7.899, 2.913, 19.67], [7.711, 9.793, 19.65], [0.145, 2.871, 21.881], [1.625, 8.298, 16.384], [7.982, 4.622, 22.984], [1.259, 1.12, 21.594], [1.009, 2.745, 17.837], [0.147, 6.372, 21.884], [5.13, 2.868, 19.803], [6.354, 9.861, 18.112], [3.99, 8.126, 21.403], [4.021, 2.87, 23.352], [1.532, 0.655, 16.057], [4.115, 2.502, 15.838], [7.471, 8.195, 17.694], [4.756, 8.997, 15.097], [10.064, 7.858, 17.662], [4.724, 4.212, 12.608], [2.201, 3.408, 16.376], [8.175, 1.39, 14.703], [10.331, 2.953, 15.704], [1.555, 7.884, 14.67], [9.929, 1.089, 15.439], [2.006, 0.783, 18.534], [9.834, 4.441, 13.723], [6.491, 6.16, 17.729], [5.225, 6.277, 15.777], [6.441, 2.539, 15.985], [8.575, 8.275, 15.558], [3.125, 6.013, 17.166], [8.239, 3.918, 15.276], [1.662, 5.82, 15.12], [4.781, 8.572, 17.46]]}, "notes_on_the_results": {"known_limit": "Where our DFT code holds a lanthanide's 4f shell in the core, it uses pslibrary's PAW files with an added f projector. That projector was set by agreement with VASP, so a repeat in VASP isn't wholly independent. "}, "run_times": ["melt and quench of 2 cells with the learned potential PET-MAD, 64 runs (165 atoms): 2,053 to 5,616 s each on 4 vCPUs (AMD EPYC, Intel Xeon).", "r²SCAN relaxation in our DFT code, 128 runs (165 atoms): 130 to 933 s each on 16 vCPUs (AMD EPYC, Intel Xeon).", "HSE06 single point in our DFT code, 4 runs (165 atoms): 661 to 766 s each on 16 vCPUs (AMD EPYC)."]}